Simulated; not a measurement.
{"formula": "SrAlB3O7", "space_group": "Cmme", "property": "Seebeck coefficient against doping and temperature", "of": {"carriers": "holes"}, "method": {"name": "Boltzmann equation at a constant relaxation time, on r²SCAN's bands with spin–orbit coupling", "program": "The DFT code and BoltzTraP2 26.3.1", "known_error": "In our only tests with gaps over 1 eV in r²SCAN, on three oxides and TiCoSb, whose gaps reach 2.2 eV, it fell short of all 14 measured coefficients, typically by a third."}, "notes": ["BoltzTraP2 interpolated the bands from 187 k-points that symmetry leaves distinct, and misses further points near the edges by about 1 meV.", "Each mass is that of one parabolic band with as many holes and the same conductivity or Seebeck coefficient.", "The values without an axis are for grains of all orientations side by side.", "While one sign of carrier conducts, the coefficient depends on how the relaxation time changes with energy, and not on its length. The second set of values has scattering in proportion to the density of states, which in doped crystals missed measurements by more, nearly always falling short, and sometimes had the wrong sign.", "Doping only moves the Fermi level in the static crystal's bands, which is crude at 10²¹ per cm³. Phonon drag and polarons are left out, and whether the crystal can be so doped or so heated isn't calculated.", "The remaining notes are on the crystal's structure and ground state.", "The gap in r²SCAN is typically 20 to 30% too narrow, by our tests."], "caution": "Some of these results are doubtful; see the notes after them.", "structure": {"cell": {"a": 8.089, "b": 11.849, "c": 4.41}, "sites": [["Sr", "4e", 0.25, 0.25, 0], ["Al", "4c", 0, 0, 0], ["B", "4b", 0.25, 0, 0.5], ["B", "8m", 0, 0.1353, 0.4629], ["O", "4g", 0, 0.25, 0.3462], ["O", "8m", 0, 0.1282, 0.7779], ["O", "16o", 0.145, 0.072, 0.304]], "relaxed_in": "r²SCAN", "starting_structure": "a guess, made by putting other elements into another crystal's structure, and relaxing or resizing it with learned potentials"}, "values": {"net_doping_per_cm3": [1e+18, 1e+19, 1e+20, 1e+21], "seebeck_coefficient_microvolt_per_K": {"300 K": [653, 456, 269, 132], "600 K": [778, 580, 383, 199], "900 K": [828, 630, 432, 237]}, "seebeck_coefficient_with_scattering_by_density_of_states_microvolt_per_K": {"300 K": [552, 355, 166, 33], "600 K": [676, 478, 282, 109], "900 K": [746, 548, 350, 163]}, "seebeck_coefficient_by_axis_microvolt_per_K": {"a": {"300 K": [649, 452, 265, 130], "600 K": [774, 576, 379, 195], "900 K": [821, 622, 424, 229]}, "b": {"300 K": [658, 461, 275, 134], "600 K": [793, 595, 399, 216], "900 K": [861, 663, 466, 274]}, "c": {"300 K": [676, 479, 292, 138], "600 K": [790, 592, 395, 207], "900 K": [842, 643, 446, 251]}}, "conductivity_over_relaxation_time_1e18_per_ohm_m_s": {"300 K": [0.015, 0.15, 1.4, 11], "600 K": [0.0098, 0.098, 0.97, 8.6], "900 K": [0.0071, 0.071, 0.7, 6.5]}, "conductivity_over_relaxation_time_by_axis_1e18_per_ohm_m_s": {"a": {"300 K": [0.035, 0.35, 3.4, 26], "600 K": [0.023, 0.23, 2.2, 20], "900 K": [0.016, 0.16, 1.6, 15]}, "b": {"300 K": [0.0037, 0.037, 0.35, 2.9], "600 K": [0.0026, 0.026, 0.26, 2.3], "900 K": [0.0021, 0.021, 0.21, 2.0]}, "c": {"300 K": [0.0056, 0.055, 0.55, 5.1], "600 K": [0.0042, 0.042, 0.42, 3.9], "900 K": [0.0032, 0.032, 0.32, 3.0]}}, "fermi_level_below_the_valence_band_top_eV": {"300 K": [-0.13, -0.07, 0.0, 0.08], "600 K": [-0.33, -0.21, -0.09, 0.04], "900 K": [-0.57, -0.39, -0.21, -0.02]}, "conductivity_mass_in_electron_masses": {"300 K": [1.9, 1.9, 2.0, 2.5], "600 K": [2.9, 2.9, 2.9, 3.3], "900 K": [4.0, 4.0, 4.0, 4.3]}, "seebeck_mass_in_electron_masses": {"300 K": [3.4, 3.5, 3.7, 5.1], "600 K": [4.5, 4.5, 4.6, 4.7], "900 K": [4.4, 4.4, 4.4, 4.4]}, "highest_power_factor_over_relaxation_time_1e10_W_per_m_K2_s": {"300 K": 19, "600 K": 34, "900 K": 37}, "doping_at_that_power_factor_per_cm3": {"300 K": 1e+21, "600 K": 1e+21, "900 K": 1e+21}, "seebeck_coefficient_at_that_power_factor_microvolt_per_K": {"300 K": 132, "600 K": 199, "900 K": 237}, "gap_of_these_bands_eV": 6.2}, "ground_state": {"method": "r²SCAN", "program": "dft", "energy_above_hull_meV_per_atom": 0, "magnetic_order": "none"}, "notes_on_the_results": {"notes": ["The bands have a gap of 6.20 eV, against a gap of 6.20 eV without spin–orbit coupling.", "Within 0.3 eV of their top, the valence bands have maxima at Γ (one valley), at the zone-boundary point k = (0, 0, 0.5) (one valley, 0.08 eV lower), at the zone-boundary point k = (0, 1, 0.5) (one valley, 0.15 eV lower), at a point near k = (0.23, 0, 0) (2 valleys, 0.28 eV lower) and further off at other points. Here k is in the reciprocal axes of the conventional cell. Valleys with a barrier of under 15 meV between them count as one.", "The highest power factor is sought among the dopings of 10¹⁷ to 10²¹ per cm³ that give the coefficient the carriers' own sign, and leave the Fermi level within 0.5 eV of the gap. At 300, 600 and 900 K it is still rising at one of those limits."]}, "run_times": {"this_property": ["r²SCAN+SOC single point with band energies, 3 runs (24 atoms, 54 k-points): from 18 s (bands at 35 k-points) to 49 s (bands at 128 k-points) on 16 vCPUs (AMD EPYC), summing to 88 s.", "BoltzTraP2, band interpolation and Boltzmann transport (24 atoms, 14 bands, 187 irreducible k-points): 5 s on 4 vCPUs (AMD EPYC).", "BoltzTraP2, band interpolation and search for valleys (24 atoms, 14 bands, 187 irreducible k-points): 3 s on 4 vCPUs (AMD EPYC).", "Together these used 24 vCPU-minutes."]}}